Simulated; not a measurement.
{"formula": "CuO", "space_group": "P4_2/mmc", "property": "phonon spectrum", "method": {"name": "harmonic phonons by finite displacements in r²SCAN", "program": "The DFT code for the forces and phonopy 4.13 for the interpolation, with our own scripts for the force constants and sums", "known_error": "In our tests of r²SCAN on magnetic insulators, mostly with a U, the highest optical frequency at Γ, without any longitudinal shift, was typically 1% from the measured one and at worst 35% (17 crystals), and the entropy, which lacks the spins' part, up to 22% too low (4)."}, "notes": ["The force constants are from frozen waves at 10 distinct wavevectors, on a superlattice that is at least 11 Å across.", "Its magnetic state has less symmetry than its space group, as has any distortion that comes with it, which can split modes, and where it makes two kinds of one named point, the softer is listed.", "The LO–TO splitting is from Born charges and ε∞ found by perturbation theory with PBEsol+U, on the crystal as relaxed in PBEsol+U, with a U of 7 eV on Cu, so the longitudinal modes and the highest frequency are less sure than the rest.", "The sums over the modes are given whether or not the crystal survives to each temperature, and leave out anharmonicity, thermal expansion and the spins' part.", "An instability between the calculated wavevectors could be missed, as could a weak one to a uniform strain.", "The Debye temperature is that of a Debye spectrum with the same mean frequency, and can lie far from the usual one, which rests on the sound waves.", "Wavevectors q are in the reciprocal axes of the conventional cell.", "The remaining notes are on the crystal's structure and ground state.", "r²SCAN binds monovalent Cu in oxides too weakly against divalent Cu and the metal, by about 0.1 eV for each Cu atom in our test against measurement. So it makes Cu₂O unstable against CuO and Cu, though the real one is stable.", "r²SCAN can choose the wrong magnetic order, or give one to a crystal that really has none."], "caution": "Some of these results are doubtful; see the notes after them.", "values": {"has_imaginary_modes": false, "highest_frequency_cm-1": 639, "optical_frequencies_at_gamma_cm-1": [177, 177, 314, 316, 316, 504, 504, 533, 616], "frequencies_at_zone_boundary_cm-1": {"Z": [33, 41, 115, 119, 231, 231, 384, 407, 435, 487, 598, 598], "X": [56, 142, 153, 171, 190, 305, 347, 454, 479, 489, 513, 635], "R": [78, 126, 143, 173, 222, 332, 333, 433, 492, 521, 524, 587], "M": [125, 176, 195, 195, 229, 345, 384, 456, 456, 504, 504, 639], "A": [151, 151, 185, 200, 280, 280, 448, 478, 488, 499, 535, 535]}, "dispersion_cm-1": {"(ζ, 0, 0)": {"ζ = 0": [0, 0, 0, 177, 177, 314, 316, 317, 504, 533, 565, 616], "ζ = 1/8": [13, 26, 88, 174, 191, 297, 322, 351, 499, 526, 547, 620], "ζ = 1/4*": [18, 71, 136, 163, 238, 272, 331, 405, 488, 510, 532, 629], "ζ = 3/8*": [44, 123, 150, 150, 233, 286, 343, 445, 479, 495, 517, 634], "ζ = 1/2": [56, 142, 153, 171, 190, 305, 347, 454, 479, 489, 513, 635]}, "(ζ, ζ, 0)": {"ζ = 0": [0, 0, 0, 177, 177, 314, 316, 317, 504, 533, 565, 616], "ζ = 1/8*": [38, 78, 99, 181, 192, 287, 346, 359, 492, 519, 550, 622], "ζ = 1/4": [98, 123, 153, 199, 244, 251, 400, 420, 476, 487, 522, 632], "ζ = 3/8*": [127, 162, 171, 209, 221, 313, 408, 455, 460, 492, 501, 638], "ζ = 1/2": [125, 176, 195, 195, 229, 345, 384, 456, 456, 504, 504, 639]}, "(0, 0, ζ)": {"ζ = 0": [0, 0, 0, 177, 177, 314, 316, 316, 504, 504, 598, 616], "ζ = 1/8*": [6, 14, 66, 167, 168, 309, 326, 330, 493, 506, 597, 614], "ζ = 1/4*": [20, 23, 128, 146, 146, 293, 350, 357, 475, 501, 595, 610], "ζ = 3/8*": [30, 34, 124, 127, 184, 267, 374, 387, 452, 492, 595, 603], "ζ = 1/2": [33, 41, 115, 119, 231, 231, 384, 407, 435, 487, 598, 598]}}, "density_of_states": {"bin_width_cm-1": 40, "percent_of_modes": [1, 3, 4, 15, 11, 7, 4, 5, 3, 4, 5, 10, 16, 4, 3, 6]}, "mean_frequency_cm-1": 332, "mean_frequency_by_element_cm-1": {"Cu": 216, "O": 449}, "debye_temperature_of_the_mean_frequency_K": 638, "widest_gap_cm-1": 0, "zero_point_energy_meV_per_atom": 61.8, "vibrational_free_energy_meV_per_atom": {"50 K": 62, "100 K": 60, "200 K": 50, "298 K": 33, "600 K": -57, "1000 K": -232}, "vibrational_entropy_J_per_K_mol_atoms": {"50 K": 1.3, "100 K": 5.1, "200 K": 13.3, "298 K": 20.4, "600 K": 35.7, "1000 K": 47.9}, "isochoric_heat_capacity_J_per_K_mol_atoms": {"50 K": 3.0, "100 K": 8.2, "200 K": 15.8, "298 K": 19.7, "600 K": 23.4, "1000 K": 24.4}, "isochoric_specific_heat_at_298_K_J_per_g_K": 0.495, "mean_on_site_force_constant_N_per_m": {"Cu": 229, "O": 206}, "rms_displacement_along_one_axis_at_298_K_Å": null, "rms_displacement_along_one_axis_at_0_K_Å": null, "rms_displacement_by_axis_at_298_K_Å": null}, "measured": ["Measured on CuO (C2/c): Debye temperature 390 K (calorimetric, low-temperature heat capacity).", "Measured on CuO (C2/c): heat capacity 42.3 J/(mol K) (298 K).", "Measured on CuO (C2/c): heat capacity 21.15 J/(K·mol of atoms) (298.15 K, evaluated compilation).", "Measured on CuO (C2/c): heat capacity 42.3 J/(mol K), or 21.15 J/(K·mol of atoms) (298.15 K, evaluated compilation).", "Measured on CuO (monoclinic tenorite, C2/c): highest zone-centre phonon 633.5 cm⁻¹ (powder, in situ Raman).", "Measured on CuO (monoclinic (tenorite), C2/c): highest zone-centre phonon 625 cm⁻¹ (powder, 300 K, Raman spectroscopy).", "Measured on CuO (phase not stated): standard entropy 42.6 J/(mol K) (from free-energy function at 298.15 K).", "Measured on CuO (C2/c): standard entropy 42.63 J/(mol K).", "Measured on CuO (monoclinic, C2/c): standard entropy 43.5 J/(mol K) (298 K)."], "structure": {"cell": {"a": 2.894, "c": 5.141}, "sites": [["Cu", "2c", 0, 0.5, 0], ["O", "2e", 0, 0, 0.25]], "relaxed_in": "r²SCAN", "starting_structure": "a calculated one from the Alexandria database"}, "ground_state": {"method": "r²SCAN", "program": "dft", "energy_above_hull_meV_per_atom": 9, "magnetic_order": "antiferromagnetic"}, "notes_on_the_results": {"notes": ["No mode is imaginary at the wavevectors that were calculated. Between them the interpolation dips to 10i cm⁻¹ in a few modes, which is probably its own error. Calculated directly at q = (1/8, 0, 0), where it gave 10i, the lowest mode is 13 cm⁻¹.", "The optical frequencies at Γ are without the shift of the longitudinal modes, which takes none above the highest.", "The zone's boundary is listed only where a wave doubles the cell. The softest mode there has 65% of its kinetic energy on Cu and 35% on O, and moves the atoms mostly perpendicular to c. O moves furthest.", "The spectrum has no gap wider than 6 cm⁻¹.", "The displacements are unsettled and may be far off, and the sums at 50 to 200 K are less sure than the rest, since they rest on the longest waves, which the interpolation makes too soft.", "The forces are those of its calculated antiferromagnetic order at 0 K.", "The dispersion's lines are in the reciprocal axes of the conventional cell, and run from Γ up to the wave that doubles the primitive cell. A point with * is interpolated, which is least sure for the lowest branches, and can make a real mode imaginary. At ζ = 0 the longitudinal modes have their shift for that direction. Here the interpolation may well make the lowest modes too soft.", "The remaining notes are on the crystal's structure and ground state.", "The crystal's relaxation began in space group Cccm with 4 atoms in the primitive cell, and ended within 0.03 Å of the higher symmetry of space group P4_2/mmc.", "The crystal lies 9 meV per atom above another structure of this formula, one from the Materials Project in space group C2/c. That structure was calculated in its measured magnetic order, which our search of orders doesn't reach.", "Without a U, the gap in r²SCAN of a compound with moments on an open d shell can be several times too narrow."]}, "run_times": {"this_property": ["r²SCAN single point (8 atoms, 576 k-points, spin-polarised): 19 s on 4 vCPUs (AMD EPYC).", "r²SCAN single point, 14 runs (spin-polarised): from 15 s (8 atoms, 576 k-points) to 40 s (16 atoms, 288 k-points) on 16 vCPUs (AMD EPYC), summing to 6.4 min.", "r²SCAN single point, 27 runs (spin-polarised): from 25 s (16 atoms, 288 k-points) to 3.3 min (64 atoms, 96 k-points) on 16 vCPUs (AMD EPYC), summing to 33 min.", "r²SCAN single point (8 atoms, 768 k-points, spin-polarised): 30 s on 4 vCPUs (AMD EPYC).", "PBEsol+U single point, 5 runs (8 atoms, spin-polarised): from 8 s (120 k-points) to 23 s (512 k-points) on 4 vCPUs (AMD EPYC), summing to 62 s.", "PBEsol+U search for the lowest filling of the orbitals, 2 runs (8 atoms, 32 k-points, spin-polarised, light settings): 4 to 6 s each on 4 vCPUs (AMD EPYC).", "PBEsol+U relaxation (8 atoms, 200 k-points, spin-polarised, 6 steps): 21 s on 4 vCPUs (AMD EPYC).", "PBEsol+U relaxation (8 atoms, 480 k-points, spin-polarised, 2 steps): 10 s on 16 vCPUs (AMD EPYC).", "PBEsol+U single point with band energies (8 atoms, 480 k-points, bands at 211 k-points, spin-polarised): 14 s on 16 vCPUs (AMD EPYC).", "PBEsol+U single point with band energies (8 atoms, 480 k-points, bands at 30 k-points, spin-polarised): 21 s on 4 vCPUs (AMD EPYC).", "PBEsol+U DFPT permittivity and Born charges with their ground state (8 atoms, 243 k-points, 400-point k-mesh for the field's response in a reduced basis, 864-point k-mesh for the sum of the electric susceptibility, spin-polarised): 3.6 min on 16 vCPUs (AMD EPYC).", "phonopy, phonon spectrum and thermal properties from given force constants (4 atoms): 2 s on 4 vCPUs (Intel Xeon).", "phonopy, phonon density of states from given force constants (4 atoms): 1 s on 4 vCPUs (Intel Xeon).", "phonopy, phonon dispersion from given force constants (4 atoms): 2 s on 4 vCPUs (Intel Xeon).", "Together these used 12 vCPU-hours."]}}